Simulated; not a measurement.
{"formula": "SrLaGa4", "space_group": "P6/mmm", "property": "surface energy and work function", "of": {"face": "(1 0 -1 0)", "terminations": ["SrLa, with 2 Ga at 1.25 Å beneath it as cut", "2 Ga, with 2 Ga at 1.25 Å beneath it as cut"]}, "method": {"name": "r²SCAN on a slab", "program": "dft", "known_error": "In our r²SCAN tests, work functions were 0.2 eV too low on average and up to 0.7 (37 faces of 16 crystals), and five elements' mean surface energies within 21% of measurement; compounds' are untested."}, "notes": ["The surface stress is rough: in our test on one face of a metal, it went from 0.8 to 1.9 N/m with the mesh and the thickness.", "The cut breaks 15.1 La–Ga (3.31 Å), 15.1 Sr–Ga (3.48 Å), 5.0 Ga–Ga (2.49 Å) and 5.0 Sr–Sr (4.32 Å) bonds per nm², for the two new faces together.", "The slab's two sides differ, so its energy and stress are their means, and any pair of numbers is in the order of the terminations.", "The slab is bare and stoichiometric. A learned potential (PET-OMat) chose its cut and starting positions, from which r²SCAN relaxed it, with its middle held. A reconstruction may have been missed, and no other thickness was tried."], "caution": "Some of these results are doubtful; see the notes after them.", "values": {"mean_surface_energy_J_per_m2": 1.24, "work_function_eV": [2.38, 4.15], "mean_tensile_surface_stress_averaged_over_directions_N_per_m": 0.5, "outer_atoms_move_out_from_slab_middle_A": [{"Sr": -0.22, "La": -0.23}, {"Ga": -0.16}]}, "structure": {"cell": {"a": 4.315, "c": 9.22}, "sites": [["Sr", "1a", 0, 0, 0], ["La", "1b", 0, 0, 0.5], ["Ga", "4h", "1/3", "2/3", 0.2634]], "relaxed_in": "r²SCAN", "starting_structure": "a calculated one, made by putting other elements into a structure from the Materials Project or the Crystallography Open Database and relaxing it with the learned potential PET-OMat", "slab": {"atoms": 24, "thickness_A": 14.9, "surface_cell": {"a": 4.32, "b": 9.22, "gamma": 90.0}}}, "ground_state": {"method": "r²SCAN", "program": "dft", "energy_above_hull_meV_per_atom": 0, "magnetic_order": "none"}, "notes_on_the_results": {"notes": ["Those differ slightly, which adds to the error of any difference between the runs, and can by itself fail a check.", "Relaxing forms new Ga–Ga bonds of 2.70 Å in place of severed ones.", "Another cut of this face gives 1.25 J/m²."]}, "run_times": {"this_property": ["The learned potential PET-OMat, first guess at the structure, which DFT may not use (6 atoms): 7 s on 4 vCPUs (Intel Xeon).", "The learned potential PET-OMat, screening and relaxations of candidate slabs, 3 runs (at most 112 atoms): from 43 s (1 face) to 3.9 min (13 faces) on 16 vCPUs (Intel Xeon), summing to 5.3 min.", "r²SCAN relaxation in a fixed cell, 2 runs (cell with vacuum, 5 steps): 23 s (12 atoms, 81 k-points) and 2.2 min (24 atoms, 45 k-points) on 4 vCPUs (Intel Xeon).", "r²SCAN relaxation in a fixed cell, 2 runs (cell with vacuum): 52 s (24 atoms, 36 k-points, 5 steps) and 87 s (48 atoms, 18 k-points, 6 steps) on 16 vCPUs.", "r²SCAN relaxation in a fixed cell (30 atoms, 36 k-points, cell with vacuum, 6 steps): 5 s on one H100 GPU.", "r²SCAN single point, 6 runs: from 10 s (6 atoms, 1,352 k-points) to 2.6 min (30 atoms, 65 k-points, cell with vacuum) on 4 vCPUs, summing to 7.5 min.", "r²SCAN single point, 3 runs: from 48 s (12 atoms, 702 k-points) to 1.7 min (48 atoms, 39 k-points, cell with vacuum) on 16 vCPUs (Intel Xeon), summing to 3.7 min.", "r²SCAN single point (24 atoms, 104 k-points, cell with vacuum): 14 min on 4 vCPUs (AMD EPYC 7R43).", "Together these used 4.7 vCPU-hours and 5 s of an H100.", "These runs were for 5 cuts of its faces together."]}}